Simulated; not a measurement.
{"formula": "ZrZn3", "space_group": "Pmmn", "property": "orbital make-up of the electronic states", "method": {"name": "r²SCAN, with Löwdin's projections of the states", "program": "our DFT code", "known_error": "In our tests on 61 crystals, our DFT code and VASP agreed within 0.05 eV on a centre and 1 point on a share nine times in ten, but another choice of orbitals often changes a share by 10 to 60% of itself, and typically moves a centre by 0.1 eV, or by 0.3 for an early metal's d and 0.7 for a metal's p."}, "notes": ["Our DFT code projects the states on free atoms' orbitals, made orthogonal by Löwdin's method, and our own script averages over energy, so counts and shares are approximate.", "A shell's centre is the mean energy of the middle 80% of its filled states, over all its element's atoms, and its marks are the means around their 10% and 90% points. Its count includes its share of the bonds, so a formally empty shell has one too.", "In our tests against measurement (in arXiv:1505.05245 and arXiv:2007.11150), r²SCAN put the d states of Zn and Cd 1.6 to 3.2 eV too high.", "Energies are from the Fermi level, and states are counted down to −17 eV. A shell may have gaps between its marks, so its centre is a mean and needn't be a level. Weight in a distant band can pull a mark far out, and the centre too.", "Densities of states are of both spins, and are converged to about 5%, except beside narrow peaks and in dips. Those at the Fermi level are averaged over about 0.1 eV, so beside a steep edge they take in its tail.", "The rest of the states lies in shells that aren't named, such as most elements' outer s, or in no orbital, as between the atoms. Most metals' empty p shells aren't projected on, so their neighbours' counts and shares take in part of that weight."], "caution": "The crystal's structure or ground state is in some doubt; see the notes after the results.", "structure": {"origin_choice": 2, "cell": {"a": 4.095, "b": 5.525, "c": 5.732}, "sites": [["Zr", "2a", 0.25, 0.25, 0.097], ["Zn", "2b", 0.25, 0.75, 0.2488], ["Zn", "4e", 0.25, 0.5032, 0.638]], "relaxed_in": "r²SCAN", "starting_structure": "a calculated one from the Alexandria database"}, "values": {"filled_shells": {"Zr 4d": {"electrons_per_atom": 3.7, "centre_eV": -1.59, "lower_mark_eV": -5.3, "upper_mark_eV": -0.2}, "Zn 3d": {"electrons_per_atom": 9.9, "centre_eV": -7.36, "lower_mark_eV": -8.0, "upper_mark_eV": -6.8}}, "states_at_the_fermi_level_per_eV_per_atom": 0.53, "mean_states_per_eV_per_atom_in_ranges_from_the_fermi_level": {"−1.5 to 0 eV": 0.6, "−0.3 to 0 eV": 0.6, "0 to 0.3 eV": 0.48, "0 to 1.5 eV": 0.33}, "shares_at_the_fermi_level_percent": {"Zr 4d": 72, "Zn 3d": 2, "the rest": 26}, "states_at_the_fermi_level_per_eV_per_atom_of_its_element": {"Zr 4d": 1.52, "Zn 3d": 0.017}}, "ground_state": {"method": "r²SCAN", "program": "our DFT code", "energy_above_hull_meV_per_atom": 19, "magnetic_order": "none"}, "notes_on_the_results": {"notes": ["Within 1.5 eV of the Fermi level the density of states, per eV and atom and averaged over about 0.1 eV, is highest (0.66) at −0.60 eV. It stays above half of that from −1.78 to +0.72 eV, which reaches beyond those 1.5 eV. Within 1.5 eV of the Fermi level it is lowest (0.18) at +1.45 eV.", "The remaining notes are on the crystal's structure and ground state.", "The crystal lies 19 meV per atom above another structure of this formula, one from the Materials Project in space group P6_3/mmc."]}, "run_times": {"this_property": ["Our DFT code, r²SCAN single point with density of states (8 atoms, 378 k-points, 2,304-point k-mesh for the density of states): 15 s on 16 vCPUs (Intel Xeon)."]}}